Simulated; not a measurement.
{"formula": "W3MoS8", "space_group": "P-6m2", "property": "quasiparticle band gap", "method": {"name": "G₀W₀ from r²SCAN, without phonons or spin–orbit coupling, but for the values that name the coupling", "program": "dft", "known_error": "In our tests on nine chalcogenides, nitrides and silicides of early transition metals, G₀W₀ from r²SCAN missed the measured gap by 0.15 eV on average, and was usually too wide."}, "notes": ["For the gap with spin–orbit coupling, each band edge is moved as the coupling moves it in r²SCAN.", "The DFT code gives the quasiparticle levels, and our own scripts extrapolate them in plane waves and k-points and interpolate them onto a denser mesh of k-points."], "values": {"band_gap_eV": 1.41, "gap_type": "indirect", "valence_top_at": "Γ", "conduction_bottom_at": "K", "least_direct_gap_eV": 1.98, "least_direct_gap_at": "K", "numerical_error_eV": 0.06, "quasiparticle_weight_at_valence_top": 0.76, "quasiparticle_weight_at_conduction_bottom": 0.74, "gap_between_the_same_states_in_r²SCAN_eV": 0.95, "gap_between_the_same_states_with_bare_exchange_eV": 5.7, "band_gap_with_spin_orbit_eV": 1.39, "least_direct_gap_with_spin_orbit_eV": 1.8}, "measured": ["Measured on Mo0.25W0.75S2 (alloy, P63/mmc): band gap 2.27 eV (1 layer, 300 K, scanning tunnelling spectroscopy).", "Measured on Mo0.25W0.75S2 (alloy, P63/mmc): optical gap 1.9 eV (1 layer, reflectance contrast at room temperature)."], "structure": {"cell": {"a": 3.171, "c": 24.954}, "sites": [["W", "1a", 0, 0, 0], ["W", "2h", "1/3", "2/3", 0.2503], ["Mo", "1b", 0, 0, 0.5], ["S", "2g", 0, 0, 0.1877], ["S", "2g", 0, 0, 0.3129], ["S", "2h", "1/3", "2/3", 0.0626], ["S", "2h", "1/3", "2/3", 0.4376]], "relaxed_in": "r²SCAN+rVV10", "starting_structure": "an ordered model of a disordered alloy, made by putting other elements into a structure from the Materials Project or the Crystallography Open Database and relaxing it with the learned potential PET-OMat"}, "ground_state": {"method": "r²SCAN+rVV10", "program": "dft", "energy_above_hull_meV_per_atom": 0, "band_gap_eV": 0.95, "band_gap_with_spin_orbit_eV": 0.93, "magnetic_order": "none"}, "notes_on_the_results": {"notes": ["G₀W₀ starts from r²SCAN without rVV10, whose gap on this structure is 0.95 eV.", "On 162 k-points, with the screening and the empty bands cut off at 100 eV, G₀W₀'s gap is an unconverged 1.45 eV. Extrapolating the mesh, from 49 and 162 points, changes that by 0.00 eV. Extrapolating the basis, by runs with harder PAW files and cutoffs of up to 260 eV on a coarser mesh, and by a remainder that is fitted to higher cutoffs in small cells, changes it by −0.04 eV. The numerical error is about ±0.06 eV, mostly from the basis.", "Spin–orbit coupling changes r²SCAN's gap by under 0.02 eV."]}, "run_times": {"this_property": ["G₀W₀@r²SCAN quasiparticle energies with their ground state, 4 runs (12 atoms): from 16 s (9 k-points, 545 bands, 100 eV screening cutoff) to 1.9 min (49 k-points, 545 bands, 100 eV screening cutoff) on 4 vCPUs, summing to 4.2 min.", "G₀W₀@r²SCAN quasiparticle energies with their ground state (12 atoms, 162 k-points, 545 bands, 100 eV screening cutoff): 61 s on 60 vCPUs (Intel Xeon).", "G₀W₀@r²SCAN quasiparticle energies with their ground state (12 atoms, 9 k-points, 2,141 bands, 260 eV screening cutoff): 77 s on 16 vCPUs (AMD EPYC).", "r²SCAN+rVV10 single point with band energies, 2 runs (12 atoms, 200 k-points): 14 s (bands at 1 k-point) and 21 s (bands at 28 k-points) on 4 vCPUs (Intel Xeon).", "r²SCAN single point, 2 runs (12 atoms): 8 s (49 k-points) and 18 s (288 k-points) on 4 vCPUs (AMD EPYC).", "r²SCAN single point with band energies (12 atoms, 200 k-points, bands at 91 k-points): 10 s on 16 vCPUs (AMD EPYC).", "r²SCAN single point with band energies, 2 runs (12 atoms, 200 k-points): 16 s (bands at 13 k-points) and 20 s (bands at 2 k-points) on 4 vCPUs.", "r²SCAN+SOC single point with band energies (12 atoms, 162 k-points, with a search for the band edges over many further k-points): 20 s on 16 vCPUs (AMD EPYC).", "Together these used 1.9 vCPU-hours."]}}